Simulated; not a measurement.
{"formula": "ScPd6Si4", "space_group": "P-6m2", "property": "relaxed structure and formation energy", "method": {"name": "r²SCAN", "program": "dft", "known_error": "On alloys and other crystals with few anions or none in our tests, it missed measured formation enthalpies by 0.05 eV per atom and volumes by 1.5% on average. Its competing phases and elements may have used one too. Put on one zero, their energies agreed within 0.13 meV per atom in nine of ten, but about one magnetic run in fifty ended in another state."}, "notes": ["A learned potential took the relaxation's first steps, and DFT finished it. No distortion of lower symmetry was looked for, except any that an order of spins or orbitals brings, so the crystal may be unstable against one.", "The hull is built from a list of measured and predicted phases of these elements, in the same method. Most of those were relaxed by a learned potential and then loosely by DFT, which in a few left the potential's cell as it was.", "In our tests the cohesive energies of 22 transition metals missed by 0.4 eV per atom on average, and a compound carries its elements' errors in proportion.", "The states at the Fermi level are averaged over about 0.1 eV.", "A label such as Pd1 counts that element's sites, in the structure's order.", "The formation energy is relative to hcp Sc (ferromagnetic in r²SCAN, unlike the real metal; the moments lower that metal by about 40 meV per Sc atom), fcc Pd (ferromagnetic in r²SCAN, unlike the real metal; the moments lower that metal by about 10 meV per Pd atom) and diamond Si.", "Our list of phases has no other structure of this formula, so none was compared."], "structure": {"cell": {"a": 7.139, "c": 3.723}, "sites": [["Sc", "1a", 0, 0, 0], ["Pd", "3j", 0.5345, 0.4655, 0], ["Pd", "3k", 0.1954, 0.8046, 0.5], ["Si", "1c", "1/3", "2/3", 0], ["Si", "3k", 0.8125, 0.1875, 0.5]], "relaxed_in": "r²SCAN", "before_relaxation": {"source": "a calculated one from the Alexandria database", "space_group": "P-6m2", "cell": {"a": 7.195, "c": 3.745}, "sites": [["Sc", "1a", 0, 0, 0], ["Pd", "3j", 0.5348, 0.4652, 0], ["Pd", "3k", 0.1955, 0.8045, 0.5], ["Si", "1c", "1/3", "2/3", 0], ["Si", "3k", 0.812, 0.188, 0.5]]}}, "values": {"formation_energy_eV_per_atom": -0.755, "energy_above_hull_meV_per_atom": 1, "cohesive_energy_eV_per_atom": 5.06, "band_gap_eV": 0.0, "states_at_fermi_level_per_eV_per_atom": 0.36, "unenhanced_sommerfeld_coefficient_mJ_per_K2_per_mol_of_atoms": 0.84, "density_g_per_cm3": 8.04, "volume_Å3_per_atom": 14.94, "magnetic_order": "none", "dimensions_of_bonding": 3, "is_polar": false, "nearest_neighbours_Å": {"Pd–Si": 2.37, "Sc–Si": 2.97}, "neighbours": {"Sc": "6 Si at 2.97 Å and 6 Pd at 3.05 Å", "Pd1": "5 Si (1 at 2.49 and 4 at 2.54 Å) and 6 Pd (2 at 2.83 and 4 at 2.88 Å)", "Pd2": "4 Si (2 at 2.37 and 2 at 2.52 Å), 6 Pd (4 at 2.88 and 2 at 2.95 Å) and 2 Sc at 3.05 Å [distorted cuboctahedron]", "Si1": "9 Pd (3 at 2.49 and 6 at 2.52 Å) [tricapped trigonal prism]", "Si2": "6 Pd (2 at 2.37 and 4 at 2.54 Å) and 2 Sc at 2.97 Å"}, "shortest_distances_of_other_pairs_Å": {"Si–Si": 3.12, "Sc–Sc": 3.72}, "lowest_mixture_of_other_formulas": [{"formula": "Pd2Si", "space_group": "P-62m", "share_of_atoms": 0.545, "formation_energy_eV_per_atom": -0.683, "structure_is_from": "the Materials Project"}, {"formula": "ScPd2Si2", "space_group": "I4/mmm", "share_of_atoms": 0.455, "formation_energy_eV_per_atom": -0.845, "structure_is_by_analogy": true}], "energy_above_that_mixture_meV_per_atom": 1}, "notes_on_the_results": {"notes": ["The relaxed crystal is itself among the listed phases, one from Alexandria.", "No lower state came from starting with parallel or opposed spins."]}, "run_times": {"relaxation_and_ground_state": ["The learned potential PET-MAD, first guess at the structure, which DFT may not use (11 atoms): 12 s on 4 vCPUs (AMD EPYC).", "r²SCAN single point, 7 runs (11 atoms): from 12 s (250 k-points, light settings) to 31 s (250 k-points, spin-polarised, light settings) on 4 vCPUs (AMD EPYC), summing to 2.4 min.", "r²SCAN single point, 3 runs (22 atoms, spin-polarised, light settings): from 14 s (5×5×5 k-mesh) to 45 s (180 k-points) on 16 vCPUs (AMD EPYC), summing to 93 s.", "r²SCAN relaxation (11 atoms, 270 k-points, 6 steps): 35 s on 4 vCPUs (AMD EPYC).", "r²SCAN single point with band energies (11 atoms, 396 k-points, bands at 132 k-points): 14 s on 16 vCPUs (AMD EPYC).", "Together these used 41 vCPU-minutes."]}}